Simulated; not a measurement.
{"formula": "In7Sn5Bi", "space_group": "Cm", "property": "Mössbauer parameters", "of": {"nucleus": "119Sn"}, "method": {"name": "r²SCAN", "program": "dft", "known_error": "In our tests its isomer shifts missed 27 measured ones by 0.12 mm/s on average, and its splittings were typically a quarter off, and too large for tin(II)."}, "notes": ["The parameters are for atoms at rest. Velocities are for the γ ray of 23.87 keV. The splitting has the sign of eQVzz, for the excited level's tabulated quadrupole moment Q of −132 mb (Stone, IAEA, INDC(NDS)-0833, 2021). A site's number counts its element's sites in the structure's order.", "The isomer shift is against CaSnO₃ or SnO₂, from the density at the nucleus by a straight line that is fitted to the measured shifts of 27 sites. How well it ranks similar crystals hasn't been tested.", "Spin–orbit coupling is left out, which can move the gradients at and beside In, Sn and Bi. In our tests it moved some heavy elements' by next to nothing, and Bi's in Bi₂Se₃ by over half.", "Where the asymmetry is near 1, the signs and Vzz's axis say little.", "The remaining notes are on the crystal's structure and ground state.", "r²SCAN puts grey tin, the reference for Sn, about 0.1 eV per atom too far below white tin, the metal (against the real difference in Mehl et al., arXiv:2010.07168). So a metal's formation energy can be about 0.1 eV too high for each Sn atom, as our fit to measured intermetallics also finds, with a wide scatter. That changes its energy above the hull only where elemental Sn is a competing phase."], "caution": "The crystal's structure or ground state is in some doubt; see the notes after the results.", "values": {"sites": {"Sn1": {"isomer_shift_mm_per_s": 2.64, "quadrupole_splitting_mm_per_s": 0.49, "Vzz_1e21_V_per_m2": -5.4, "asymmetry": 0.76, "Vzz_axis": "at 66° to its shortest bond (to In)"}, "Sn2": {"isomer_shift_mm_per_s": 2.53, "quadrupole_splitting_mm_per_s": 0.54, "Vzz_1e21_V_per_m2": -5.76, "asymmetry": 0.88, "Vzz_axis": "at 19° to its shortest bond (to In)"}, "Sn3": {"isomer_shift_mm_per_s": 2.56, "quadrupole_splitting_mm_per_s": -0.61, "Vzz_1e21_V_per_m2": 6.85, "asymmetry": 0.69, "Vzz_axis": "along its bonds to Bi and Sn"}}, "mean_isomer_shift_mm_per_s": 2.56}, "structure": {"cell": {"a": 13.829, "b": 12.896, "c": 4.572, "beta": 116.05}, "sites": [["In", "2a", 0, 0, 0], ["In", "2a", 0.1723, 0, 0.6883], ["In", "2a", 0.4357, 0, 0.9671], ["In", "4b", 0.4081, 0.2751, 1.0605], ["In", "4b", 0.3095, 0.1278, 0.352], ["Sn", "2a", 0.5965, 0, 0.6671], ["Sn", "4b", 0.0798, 0.2102, 0.8157], ["Sn", "4b", 0.1957, 0.3249, 0.4606], ["Bi", "2a", 0.8233, 0, 0.2707]], "relaxed_in": "r²SCAN", "starting_structure": "a calculated one from the Alexandria database"}, "ground_state": {"method": "r²SCAN", "program": "dft", "energy_above_hull_meV_per_atom": 84, "magnetic_order": "none"}, "notes_on_the_results": {"notes": ["At Sn1, a coarser mesh of k-points changes the quadrupole splitting by 0.03 mm/s.", "By Löwdin's projections, Sn1's valence shell holds 1.55 s and 2.38 p electrons, of which the p orbital along the axis of Vzz holds 0.84 electrons, and the two across it 0.77 each on average; Sn2's valence shell holds 1.50 s and 2.44 p electrons, of which the p orbital along the axis of Vzz holds 0.85 electrons, and the two across it 0.79 each on average; Sn3's valence shell holds 1.53 s and 2.40 p electrons, of which the p orbital along the axis of Vzz holds 0.76 electrons, and the two across it 0.82 each on average. These counts move charge from anions to cations, so they compare only between sites with like neighbours, and to about 0.03 electron. In our tests an imbalance of under 0.2 electron followed the gradient poorly. In a few test crystals an s electron was worth about +3.6 mm/s of shift, and a p electron −0.4.", "The remaining notes are on the crystal's structure and ground state.", "The crystal's relaxation moved far from the starting structure."]}, "run_times": {"this_property": ["r²SCAN single point with electric field gradients, 2 runs (13 atoms): 21 s (264 k-points) and 26 s (528 k-points) on 16 vCPUs (AMD EPYC).", "r²SCAN single point (13 atoms, 264 k-points): 29 s on 16 vCPUs (AMD EPYC).", "Together these used 20 vCPU-minutes."]}}